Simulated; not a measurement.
{"material": "amorphous Nb₀.₈Ta₀.₂O₂.₅ on GaN", "family": "amorphous insulators on GaN and silicon carbide", "design": {"channel": "GaN", "host": "Nb", "guest": "Ta", "share": 0.2, "nitrogen": 0}, "what": "one periodic stack of amorphous Nb₀.₈Ta₀.₂O₂.₅ and GaN(0001), with two interfaces", "formula": "Ga120Nb24Ta6H18N120O84", "method": "Quenched from the melt with the learned potential PET-MAD, and partly relaxed in r²SCAN with the channel's inner planes held. The barriers use this stack's line-up, HSE06 edges for the channel, and dielectric-dependent PBE0 edges for the vibrating glass. The channel is two mirrored halves, whose backs are capped with hydrogen and face each other across a gap.", "check_against_measurements": {"summary": "Barriers for holes were compared with 18 photoemission values from three groups, mostly of simple oxides on GaN. A change of insulator within one group's values was 0.63 eV off, against 1.03 eV for predicting no change, but among the metal oxides alone it was hardly better than predicting no change. Barriers for electrons failed the same check (1.6 eV off, no better than no change), and oxynitrides, the interface's own dipole and the other properties are unchecked.", "properties": {"barrier for holes": {"bar": "missed, with an error in a change of 0.63 eV, where 0.5 was allowed and predicting no change gives 1.03", "least_change_taken_as_resolved": "0.65 eV"}}, "failed": {"barrier for electrons": "an error in a change of 1.63 eV, against a bar of 0.50 and 1.60 for predicting no change"}}, "known_limit": "Against 12 measured cases on GaN and SiC, ten of this method's conduction edges were within about 0.8 eV, as often high as low. MgO's was about 3 eV too low, and that of an oxide of Al and Ti 1.5 eV too high. So a change in the barrier for electrons between insulators was no better than predicting none.", "caveats": ["By our own rule, a cell is partly crystallised if its cations' strongest Bragg peak is over half a perfect crystal's. Glassy ones have 0.15 to 0.4 of it, and some lie between.", "The hybrid's gaps of these glasses can miss those of real films by about 2 eV either way. Silica's is 9.9 eV against a measured 8.9 (Afanas'ev and Stesmans, 2000), and MgO's barriers on GaN are 2.3 eV for holes and 0.1 for electrons, against a measured 1.2 and 2.8 (Supardan and colleagues, 2019)."], "quench_ps": 14.1, "partly_crystallised": false, "strongest_bragg_peak_of_the_cations": 0.258, "barriers_ev": {"electrons": 0.71, "holes": 1.261}, "r2scan_gap_at_one_k_point_ev": 2.272, "largest_force_left_ev_angstrom": 0.103, "structure_from_learned_potential": {"lattice_angstrom": [[9.567, 5.524, 0.0], [-9.567, 5.524, 0.0], [0.0, 0.0, 47.835]], "sites_fractional": [["Ga", 0.998, 0.5059, 0.5865], ["Ga", 0.168, 0.837, 0.5871], ["Ga", 0.997, 0.0043, 0.5888], ["Ga", 0.1613, 0.3345, 0.5873], ["Ga", 0.3293, 0.665, 0.5866], ["Ga", 0.3285, 0.1646, 0.5867], ["Ga", 0.5063, 0.503, 0.5866], ["Ga", 0.6663, 0.8332, 0.5827], ["Ga", 0.5045, 0.9971, 0.5891], ["Ga", 0.6614, 0.329, 0.5871], ["Ga", 0.8339, 0.6706, 0.5871], ["Ga", 0.8292, 0.1689, 0.5833], ["N", 0.1669, 0.6701, 0.5727], ["N", 0.3387, 0.0009, 0.5743], ["N", 0.1622, 0.1688, 0.5737], ["N", 0.3337, 0.4982, 0.5748], ["N", 0.4956, 0.8307, 0.573], ["N", 0.4962, 0.3309, 0.5738], ["N", 0.6693, 0.668, 0.5716], ["N", 0.8335, 0.0025, 0.5722], ["N", 0.6606, 0.1644, 0.5723], ["N", 0.8261, 0.4985, 0.5738], ["N", 0.0006, 0.8398, 0.5741], ["N", 0.9984, 0.3392, 0.5727], ["Ga", 0.1667, 0.6674, 0.5323], ["Ga", 0.3346, 0.9999, 0.5331], ["Ga", 0.1655, 0.1667, 0.5328], ["Ga", 0.3335, 0.4996, 0.533], ["Ga", 0.4985, 0.8335, 0.5322], ["Ga", 0.4995, 0.3327, 0.5327], ["Ga", 0.6674, 0.6662, 0.5316], ["Ga", 0.8346, 0.0004, 0.5318], ["Ga", 0.6647, 0.166, 0.532], ["Ga", 0.832, 0.4996, 0.5328], ["Ga", 0.0001, 0.8346, 0.533], ["Ga", 0.0005, 0.335, 0.5321], ["N", 0.0, 0.5, 0.5189], ["N", 0.1667, 0.8333, 0.5189], ["N", 0.0, 0.0, 0.5189], ["N", 0.1667, 0.3333, 0.5189], ["N", 0.3333, 0.6667, 0.5189], ["N", 0.3333, 0.1667, 0.5189], ["N", 0.5, 0.5, 0.5189], ["N", 0.6667, 0.8333, 0.5189], ["N", 0.5, 0.0, 0.5189], ["N", 0.6667, 0.3333, 0.5189], ["N", 0.8333, 0.6667, 0.5189], ["N", 0.8333, 0.1667, 0.5189], ["Ga", 0.0, 0.5, 0.478], ["Ga", 0.1667, 0.8333, 0.478], ["Ga", 0.0, 0.0, 0.478], ["Ga", 0.1667, 0.3333, 0.478], ["Ga", 0.3333, 0.6667, 0.478], ["Ga", 0.3333, 0.1667, 0.478], ["Ga", 0.5, 0.5, 0.478], ["Ga", 0.6667, 0.8333, 0.478], ["Ga", 0.5, 0.0, 0.478], ["Ga", 0.6667, 0.3333, 0.478], ["Ga", 0.8333, 0.6667, 0.478], ["Ga", 0.8333, 0.1667, 0.478], ["N", 0.1667, 0.6667, 0.4646], ["N", 0.3333, 1.0, 0.4646], ["N", 0.1667, 0.1667, 0.4646], ["N", 0.3333, 0.5, 0.4646], ["N", 0.5, 0.8333, 0.4646], ["N", 0.5, 0.3333, 0.4646], ["N", 0.6667, 0.6667, 0.4646], ["N", 0.8333, 1.0, 0.4646], ["N", 0.6667, 0.1667, 0.4646], ["N", 0.8333, 0.5, 0.4646], ["N", 0.0, 0.8333, 0.4646], ["N", 1.0, 0.3333, 0.4646], ["Ga", 0.1667, 0.6667, 0.4237], ["Ga", 0.3333, 1.0, 0.4237], ["Ga", 0.1667, 0.1667, 0.4237], ["Ga", 0.3333, 0.5, 0.4237], ["Ga", 0.5, 0.8333, 0.4237], ["Ga", 0.5, 0.3333, 0.4237], ["Ga", 0.6667, 0.6667, 0.4237], ["Ga", 0.8333, 1.0, 0.4237], ["Ga", 0.6667, 0.1667, 0.4237], ["Ga", 0.8333, 0.5, 0.4237], ["Ga", 0.0, 0.8333, 0.4237], ["Ga", 1.0, 0.3333, 0.4237], ["N", 0.0, 0.5, 0.4103], ["N", 0.1667, 0.8333, 0.4103], ["N", 0.0, 0.0, 0.4103], ["N", 0.1667, 0.3333, 0.4103], ["N", 0.3333, 0.6667, 0.4103], ["N", 0.3333, 0.1667, 0.4103], ["N", 0.5, 0.5, 0.4103], ["N", 0.6667, 0.8333, 0.4103], ["N", 0.5, 0.0, 0.4103], ["N", 0.6667, 0.3333, 0.4103], ["N", 0.8333, 0.6667, 0.4103], ["N", 0.8333, 0.1667, 0.4103], ["Ga", 0.0, 0.5, 0.3694], ["Ga", 0.1667, 0.8333, 0.3694], ["Ga", 0.0, 0.0, 0.3694], ["Ga", 0.1667, 0.3333, 0.3694], ["Ga", 0.3333, 0.6667, 0.3694], ["Ga", 0.3333, 0.1667, 0.3694], ["Ga", 0.5, 0.5, 0.3694], ["Ga", 0.6667, 0.8333, 0.3694], ["Ga", 0.5, 0.0, 0.3694], ["Ga", 0.6667, 0.3333, 0.3694], ["Ga", 0.8333, 0.6667, 0.3694], ["Ga", 0.8333, 0.1667, 0.3694], ["N", 0.1667, 0.6667, 0.356], ["N", 0.3333, 1.0, 0.356], ["N", 0.1667, 0.1667, 0.356], ["N", 0.3333, 0.5, 0.356], ["N", 0.5, 0.8333, 0.356], ["N", 0.5, 0.3333, 0.356], ["N", 0.6667, 0.6667, 0.356], ["N", 0.8333, 1.0, 0.356], ["N", 0.6667, 0.1667, 0.356], ["N", 0.8333, 0.5, 0.356], ["N", 0.0, 0.8333, 0.356], ["N", 1.0, 0.3333, 0.356], ["H", 0.3333, 1.0, 0.3347], ["H", 0.1667, 0.1667, 0.3347], ["H", 0.3333, 0.5, 0.3347], ["H", 0.5, 0.8333, 0.3347], ["H", 0.6667, 0.6667, 0.3347], ["H", 0.6667, 0.1667, 0.3347], ["H", 0.8333, 0.5, 0.3347], ["H", 0.0, 0.8333, 0.3347], ["H", 1.0, 0.3333, 0.3347], ["Ga", 0.0057, 0.5053, 0.9995], ["Ga", 0.1738, 0.8382, 0.0016], ["Ga", 0.0035, 0.0048, 0.9995], ["Ga", 0.1721, 0.3346, 0.9995], ["Ga", 0.3361, 0.6665, 0.002], ["Ga", 0.3361, 0.1695, 0.0007], ["Ga", 0.5042, 0.5004, 0.0011], ["Ga", 0.671, 0.8326, 0.9982], ["Ga", 0.5034, 0.0045, 0.0002], ["Ga", 0.6667, 0.3346, 0.0018], ["Ga", 0.8347, 0.6671, 0.0016], ["Ga", 0.8342, 0.1717, 0.9991], ["N", 0.1706, 0.6697, 0.0141], ["N", 0.3388, 0.0054, 0.0144], ["N", 0.1689, 0.1686, 0.014], ["N", 0.3363, 0.4991, 0.0143], ["N", 0.5048, 0.8366, 0.0122], ["N", 0.5011, 0.3344, 0.0146], ["N", 0.6676, 0.6679, 0.0143], ["N", 0.8351, 0.0038, 0.0119], ["N", 0.6691, 0.1689, 0.0142], ["N", 0.8372, 0.5002, 0.0133], ["N", 0.004, 0.8372, 0.0128], ["N", 0.0045, 0.3364, 0.0119], ["Ga", 0.167, 0.6668, 0.0546], ["Ga", 0.3346, 0.0013, 0.0547], ["Ga", 0.1671, 0.1671, 0.0543], ["Ga", 0.3335, 0.4991, 0.0546], ["Ga", 0.5014, 0.8342, 0.0537], ["Ga", 0.4997, 0.3333, 0.0548], ["Ga", 0.6662, 0.6669, 0.0545], ["Ga", 0.8334, 0.0005, 0.0534], ["Ga", 0.667, 0.1667, 0.0545], ["Ga", 0.8341, 0.4999, 0.0543], ["Ga", 0.0008, 0.8344, 0.0541], ["Ga", 0.0008, 0.3337, 0.0535], ["N", 0.0, 0.5, 0.0677], ["N", 0.1667, 0.8333, 0.0677], ["N", 0.0, 0.0, 0.0677], ["N", 0.1667, 0.3333, 0.0677], ["N", 0.3333, 0.6667, 0.0677], ["N", 0.3333, 0.1667, 0.0677], ["N", 0.5, 0.5, 0.0677], ["N", 0.6667, 0.8333, 0.0677], ["N", 0.5, 0.0, 0.0677], ["N", 0.6667, 0.3333, 0.0677], ["N", 0.8333, 0.6667, 0.0677], ["N", 0.8333, 0.1667, 0.0677], ["Ga", 0.0, 0.5, 0.1086], ["Ga", 0.1667, 0.8333, 0.1086], ["Ga", 0.0, 0.0, 0.1086], ["Ga", 0.1667, 0.3333, 0.1086], ["Ga", 0.3333, 0.6667, 0.1086], ["Ga", 0.3333, 0.1667, 0.1086], ["Ga", 0.5, 0.5, 0.1086], ["Ga", 0.6667, 0.8333, 0.1086], ["Ga", 0.5, 0.0, 0.1086], ["Ga", 0.6667, 0.3333, 0.1086], ["Ga", 0.8333, 0.6667, 0.1086], ["Ga", 0.8333, 0.1667, 0.1086], ["N", 0.1667, 0.6667, 0.122], ["N", 0.3333, 1.0, 0.122], ["N", 0.1667, 0.1667, 0.122], ["N", 0.3333, 0.5, 0.122], ["N", 0.5, 0.8333, 0.122], ["N", 0.5, 0.3333, 0.122], ["N", 0.6667, 0.6667, 0.122], ["N", 0.8333, 1.0, 0.122], ["N", 0.6667, 0.1667, 0.122], ["N", 0.8333, 0.5, 0.122], ["N", 0.0, 0.8333, 0.122], ["N", 1.0, 0.3333, 0.122], ["Ga", 0.1667, 0.6667, 0.1629], ["Ga", 0.3333, 1.0, 0.1629], ["Ga", 0.1667, 0.1667, 0.1629], ["Ga", 0.3333, 0.5, 0.1629], ["Ga", 0.5, 0.8333, 0.1629], ["Ga", 0.5, 0.3333, 0.1629], ["Ga", 0.6667, 0.6667, 0.1629], ["Ga", 0.8333, 1.0, 0.1629], ["Ga", 0.6667, 0.1667, 0.1629], ["Ga", 0.8333, 0.5, 0.1629], ["Ga", 0.0, 0.8333, 0.1629], ["Ga", 1.0, 0.3333, 0.1629], ["N", 0.0, 0.5, 0.1763], ["N", 0.1667, 0.8333, 0.1763], ["N", 0.0, 0.0, 0.1763], ["N", 0.1667, 0.3333, 0.1763], ["N", 0.3333, 0.6667, 0.1763], ["N", 0.3333, 0.1667, 0.1763], ["N", 0.5, 0.5, 0.1763], ["N", 0.6667, 0.8333, 0.1763], ["N", 0.5, 0.0, 0.1763], ["N", 0.6667, 0.3333, 0.1763], ["N", 0.8333, 0.6667, 0.1763], ["N", 0.8333, 0.1667, 0.1763], ["Ga", 0.0, 0.5, 0.2172], ["Ga", 0.1667, 0.8333, 0.2172], ["Ga", 0.0, 0.0, 0.2172], ["Ga", 0.1667, 0.3333, 0.2172], ["Ga", 0.3333, 0.6667, 0.2172], ["Ga", 0.3333, 0.1667, 0.2172], ["Ga", 0.5, 0.5, 0.2172], ["Ga", 0.6667, 0.8333, 0.2172], ["Ga", 0.5, 0.0, 0.2172], ["Ga", 0.6667, 0.3333, 0.2172], ["Ga", 0.8333, 0.6667, 0.2172], ["Ga", 0.8333, 0.1667, 0.2172], ["N", 0.1667, 0.6667, 0.2306], ["N", 0.3333, 1.0, 0.2306], ["N", 0.1667, 0.1667, 0.2306], ["N", 0.3333, 0.5, 0.2306], ["N", 0.5, 0.8333, 0.2306], ["N", 0.5, 0.3333, 0.2306], ["N", 0.6667, 0.6667, 0.2306], ["N", 0.8333, 1.0, 0.2306], ["N", 0.6667, 0.1667, 0.2306], ["N", 0.8333, 0.5, 0.2306], ["N", 0.0, 0.8333, 0.2306], ["N", 1.0, 0.3333, 0.2306], ["H", 0.3333, 1.0, 0.2519], ["H", 0.1667, 0.1667, 0.2519], ["H", 0.3333, 0.5, 0.2519], ["H", 0.5, 0.8333, 0.2519], ["H", 0.6667, 0.6667, 0.2519], ["H", 0.6667, 0.1667, 0.2519], ["H", 0.8333, 0.5, 0.2519], ["H", 0.0, 0.8333, 0.2519], ["H", 1.0, 0.3333, 0.2519], ["O", 0.1, 0.5889, 0.6721], ["O", 0.159, 0.3595, 0.8467], ["Nb", 0.7903, 0.4671, 0.8794], ["O", 0.4398, 0.497, 0.8255], ["Ta", 0.1781, 0.1634, 0.9379], ["O", 0.2477, 0.1692, 0.6807], ["O", 0.2715, 0.0868, 0.7977], ["Nb", 0.5522, 0.3236, 0.7086], ["O", 0.6636, 0.7327, 0.6705], ["O", 0.1452, 0.9998, 0.7513], ["O", 0.6633, 0.5368, 0.9173], ["O", 0.9241, 0.1128, 0.8435], ["O", 0.2009, 0.0223, 0.917], ["O", 0.1061, 0.3242, 0.6253], ["Ta", 0.5658, 0.4331, 0.8243], ["O", 0.915, 0.6729, 0.8729], ["O", 0.6402, 0.9513, 0.8109], ["O", 0.64, 0.2821, 0.6258], ["O", 0.5054, 0.6612, 0.9191], ["Nb", 0.0464, 0.8426, 0.887], ["Nb", 0.1621, 0.6779, 0.812], ["O", 0.6396, 0.4788, 0.8603], ["O", 0.0996, 0.6351, 0.8452], ["O", 0.6357, 0.3254, 0.9634], ["Nb", 0.475, 0.8725, 0.8317], ["O", 0.194, 0.4709, 0.7027], ["Nb", 0.3534, 0.5135, 0.9386], ["O", 0.4108, 0.8578, 0.9199], ["O", 0.3119, 0.6475, 0.6252], ["Nb", 0.2501, 0.3248, 0.7004], ["O", 0.8163, 0.6643, 0.9642], ["O", 0.3212, 0.8833, 0.8125], ["O", 0.7421, 0.8603, 0.9054], ["O", 0.2159, 0.5172, 0.9147], ["Nb", 0.6675, 0.5588, 0.7636], ["O", 0.0344, 0.5422, 0.9616], ["Nb", 0.5733, 0.8497, 0.9031], ["O", 0.6688, 0.0531, 0.9107], ["O", 0.0601, 0.7537, 0.7919], ["Ta", 0.3068, 0.2108, 0.7654], ["O", 0.6601, 0.8198, 0.6206], ["O", 0.9757, 0.0377, 0.6275], ["O", 0.8538, 0.7231, 0.7525], ["Nb", 0.3303, 0.0585, 0.8339], ["O", 0.1584, 0.7758, 0.912], ["Nb", 0.6657, 0.1744, 0.9367], ["O", 0.1143, 0.8581, 0.6734], ["Ta", 0.251, 0.4498, 0.8145], ["O", 0.7227, 0.5503, 0.8018], ["O", 0.5007, 0.484, 0.9618], ["O", 0.5474, 0.9865, 0.628], ["Nb", 0.6064, 0.8575, 0.6537], ["O", 0.4711, 0.1527, 0.922], ["O", 0.2035, 0.2514, 0.7371], ["O", 0.8555, 0.6916, 0.6259], ["O", 0.0046, 0.9743, 0.8727], ["O", 0.9316, 0.8111, 0.9203], ["O", 0.1612, 0.8497, 0.6252], ["Nb", 0.7508, 0.7262, 0.9348], ["O", 0.4951, 0.2422, 0.829], ["O", 0.433, 0.7618, 0.675], ["Nb", 0.2831, 0.5922, 0.6623], ["O", 0.3385, 0.6286, 0.9644], ["O", 0.2856, 0.1352, 0.6236], ["O", 0.0347, 0.048, 0.9616], ["O", 0.4773, 0.0229, 0.8499], ["O", 0.5726, 0.5247, 0.6225], ["Nb", 0.3295, 0.9601, 0.9339], ["Nb", 0.9919, 0.4001, 0.6927], ["O", 0.6833, 0.4505, 0.7323], ["O", 0.2002, 0.3354, 0.9603], ["O", 0.8541, 0.6045, 0.6726], ["O", 0.6914, 0.8209, 0.9604], ["O", 0.4883, 0.3665, 0.7788], ["O", 0.5835, 0.4241, 0.6729], ["O", 0.5209, 0.8132, 0.8659], ["Nb", 0.0066, 0.8626, 0.7712], ["O", 0.4277, 0.059, 0.6625], ["Nb", 0.0942, 0.1732, 0.8657], ["O", 0.8153, 0.3712, 0.8546], ["Nb", 0.6872, 0.5898, 0.6539], ["O", 0.3307, 0.4589, 0.663], ["O", 0.6269, 0.2242, 0.6901], ["Nb", 0.9593, 0.1811, 0.6445], ["O", 0.9124, 0.3911, 0.7238], ["O", 0.5121, 0.0337, 0.9613], ["O", 0.348, 0.6746, 0.8206], ["O", 0.2327, 0.3123, 0.7903], ["Nb", 0.8134, 0.9553, 0.8213], ["Nb", 0.5377, 0.359, 0.9336], ["O", 0.8559, 0.3013, 0.6641], ["O", 0.7608, 0.8042, 0.8393], ["Nb", 0.2542, 0.0305, 0.6562], ["O", 0.2011, 0.9219, 0.8594], ["O", 0.003, 0.5584, 0.6226], ["O", 0.1282, 0.5038, 0.7965], ["O", 0.574, 0.6438, 0.762], ["O", 0.4332, 0.4161, 0.7112], ["O", 0.6968, 0.3319, 0.9118], ["O", 0.7307, 0.0317, 0.6673], ["O", 0.9304, 0.9553, 0.7919], ["O", 0.2248, 0.8616, 0.9645], ["O", 0.4208, 0.1963, 0.7359], ["Ta", 0.0154, 0.6901, 0.6493], ["Ta", 0.1035, 0.5933, 0.9258], ["O", 0.3321, 0.1757, 0.9617], ["O", 0.3648, 0.3446, 0.9199], ["O", 0.8059, 0.2004, 0.9616], ["O", 0.0985, 0.2041, 0.9045], ["O", 0.0308, 0.2357, 0.6826], ["Nb", 0.6483, 0.1666, 0.6521], ["O", 0.2491, 0.1705, 0.8521], ["O", 0.8113, 0.1706, 0.6215], ["O", 0.9547, 0.4962, 0.9046]]}, "structure_after_r2scan": {"lattice_angstrom": [[9.567, 5.524, 0.0], [-9.567, 5.524, 0.0], [0.0, 0.0, 47.835]], "sites_fractional": [["Ga", 0.9996, 0.5043, 0.5859], ["Ga", 0.1693, 0.8361, 0.5864], ["Ga", 0.9974, 0.0027, 0.5886], ["Ga", 0.162, 0.3329, 0.5872], ["Ga", 0.3299, 0.6636, 0.587], ["Ga", 0.3281, 0.1633, 0.586], ["Ga", 0.5078, 0.5013, 0.5871], ["Ga", 0.6656, 0.8321, 0.5836], ["Ga", 0.5049, 0.9976, 0.5884], ["Ga", 0.6631, 0.3287, 0.5871], ["Ga", 0.835, 0.6689, 0.5873], ["Ga", 0.8302, 0.1679, 0.5831], ["N", 0.1686, 0.6692, 0.5725], ["N", 0.339, 0.0005, 0.5738], ["N", 0.1618, 0.1672, 0.5734], ["N", 0.3353, 0.4973, 0.575], ["N", 0.496, 0.8298, 0.5732], ["N", 0.4973, 0.3298, 0.5738], ["N", 0.6702, 0.6676, 0.5722], ["N", 0.8327, 0.0002, 0.5725], ["N", 0.6623, 0.1648, 0.5722], ["N", 0.8277, 0.4982, 0.5737], ["N", 0.001, 0.8381, 0.574], ["N", 0.9994, 0.3377, 0.5725], ["Ga", 0.1673, 0.6674, 0.5322], ["Ga", 0.3348, 0.9999, 0.5329], ["Ga", 0.1653, 0.1665, 0.5326], ["Ga", 0.3338, 0.4995, 0.5331], ["Ga", 0.4986, 0.8333, 0.5324], ["Ga", 0.4998, 0.3327, 0.5327], ["Ga", 0.6676, 0.6663, 0.5319], ["Ga", 0.8342, 0.9999, 0.5319], ["Ga", 0.665, 0.1662, 0.5319], ["Ga", 0.8322, 0.4997, 0.5327], ["Ga", 0.9999, 0.8344, 0.533], ["Ga", 0.0007, 0.3348, 0.532], ["N", 0.0, 0.5, 0.5189], ["N", 0.1667, 0.8333, 0.5189], ["N", 0.0, 0.0, 0.5189], ["N", 0.1667, 0.3333, 0.5189], ["N", 0.3333, 0.6667, 0.5189], ["N", 0.3333, 0.1667, 0.5189], ["N", 0.5, 0.5, 0.5189], ["N", 0.6667, 0.8333, 0.5189], ["N", 0.5, 0.0, 0.5189], ["N", 0.6667, 0.3333, 0.5189], ["N", 0.8333, 0.6667, 0.5189], ["N", 0.8333, 0.1667, 0.5189], ["Ga", 0.0, 0.5, 0.478], ["Ga", 0.1667, 0.8333, 0.478], ["Ga", 0.0, 0.0, 0.478], ["Ga", 0.1667, 0.3333, 0.478], ["Ga", 0.3333, 0.6667, 0.478], ["Ga", 0.3333, 0.1667, 0.478], ["Ga", 0.5, 0.5, 0.478], ["Ga", 0.6667, 0.8333, 0.478], ["Ga", 0.5, 0.0, 0.478], ["Ga", 0.6667, 0.3333, 0.478], ["Ga", 0.8333, 0.6667, 0.478], ["Ga", 0.8333, 0.1667, 0.478], ["N", 0.1667, 0.6667, 0.4646], ["N", 0.3333, 1.0, 0.4646], ["N", 0.1667, 0.1667, 0.4646], ["N", 0.3333, 0.5, 0.4646], ["N", 0.5, 0.8333, 0.4646], ["N", 0.5, 0.3333, 0.4646], ["N", 0.6667, 0.6667, 0.4646], ["N", 0.8333, 1.0, 0.4646], ["N", 0.6667, 0.1667, 0.4646], ["N", 0.8333, 0.5, 0.4646], ["N", 0.0, 0.8333, 0.4646], ["N", 1.0, 0.3333, 0.4646], ["Ga", 0.1667, 0.6667, 0.4237], ["Ga", 0.3333, 1.0, 0.4237], ["Ga", 0.1667, 0.1667, 0.4237], ["Ga", 0.3333, 0.5, 0.4237], ["Ga", 0.5, 0.8333, 0.4237], ["Ga", 0.5, 0.3333, 0.4237], ["Ga", 0.6667, 0.6667, 0.4237], ["Ga", 0.8333, 1.0, 0.4237], ["Ga", 0.6667, 0.1667, 0.4237], ["Ga", 0.8333, 0.5, 0.4237], ["Ga", 0.0, 0.8333, 0.4237], ["Ga", 1.0, 0.3333, 0.4237], ["N", 0.0, 0.5, 0.4103], ["N", 0.1667, 0.8333, 0.4103], ["N", 0.0, 0.0, 0.4103], ["N", 0.1667, 0.3333, 0.4103], ["N", 0.3333, 0.6667, 0.4103], ["N", 0.3333, 0.1667, 0.4103], ["N", 0.5, 0.5, 0.4103], ["N", 0.6667, 0.8333, 0.4103], ["N", 0.5, 0.0, 0.4103], ["N", 0.6667, 0.3333, 0.4103], ["N", 0.8333, 0.6667, 0.4103], ["N", 0.8333, 0.1667, 0.4103], ["Ga", 0.0, 0.5, 0.3694], ["Ga", 0.1667, 0.8333, 0.3694], ["Ga", 0.0, 0.0, 0.3694], ["Ga", 0.1667, 0.3333, 0.3694], ["Ga", 0.3333, 0.6667, 0.3694], ["Ga", 0.3333, 0.1667, 0.3694], ["Ga", 0.5, 0.5, 0.3694], ["Ga", 0.6667, 0.8333, 0.3694], ["Ga", 0.5, 0.0, 0.3694], ["Ga", 0.6667, 0.3333, 0.3694], ["Ga", 0.8333, 0.6667, 0.3694], ["Ga", 0.8333, 0.1667, 0.3694], ["N", 0.1667, 0.6667, 0.356], ["N", 0.3333, 1.0, 0.356], ["N", 0.1667, 0.1667, 0.356], ["N", 0.3333, 0.5, 0.356], ["N", 0.5, 0.8333, 0.356], ["N", 0.5, 0.3333, 0.356], ["N", 0.6667, 0.6667, 0.356], ["N", 0.8333, 1.0, 0.356], ["N", 0.6667, 0.1667, 0.356], ["N", 0.8333, 0.5, 0.356], ["N", 0.0, 0.8333, 0.356], ["N", 1.0, 0.3333, 0.356], ["H", 0.3333, 1.0, 0.3347], ["H", 0.1667, 0.1667, 0.3347], ["H", 0.3333, 0.5, 0.3347], ["H", 0.5, 0.8333, 0.3347], ["H", 0.6667, 0.6667, 0.3347], ["H", 0.6667, 0.1667, 0.3347], ["H", 0.8333, 0.5, 0.3347], ["H", 0.0, 0.8333, 0.3347], ["H", 1.0, 0.3333, 0.3347], ["Ga", 0.0031, 0.5031, 0.9996], ["Ga", 0.1711, 0.8355, 0.0016], ["Ga", 0.0013, 0.0029, 0.9993], ["Ga", 0.1696, 0.332, 0.9993], ["Ga", 0.3335, 0.6636, 0.0015], ["Ga", 0.3338, 0.1673, 0.0003], ["Ga", 0.5021, 0.4984, 0.0008], ["Ga", 0.6689, 0.8304, 0.9981], ["Ga", 0.5008, 0.0022, 1.0], ["Ga", 0.6646, 0.3327, 0.0014], ["Ga", 0.8321, 0.6652, 0.0011], ["Ga", 0.832, 0.1695, 0.9989], ["N", 0.1688, 0.6676, 0.0141], ["N", 0.3366, 0.0033, 0.0142], ["N", 0.1672, 0.1665, 0.0138], ["N", 0.3343, 0.4969, 0.0141], ["N", 0.5023, 0.8342, 0.0119], ["N", 0.4991, 0.3323, 0.0144], ["N", 0.6656, 0.666, 0.0142], ["N", 0.8332, 0.002, 0.0119], ["N", 0.6668, 0.167, 0.0139], ["N", 0.8348, 0.4985, 0.0133], ["N", 0.0015, 0.835, 0.0125], ["N", 0.0023, 0.3342, 0.0118], ["Ga", 0.1668, 0.6666, 0.0546], ["Ga", 0.3344, 0.0012, 0.0546], ["Ga", 0.1669, 0.1669, 0.0542], ["Ga", 0.3333, 0.4989, 0.0545], ["Ga", 0.501, 0.8338, 0.0536], ["Ga", 0.4995, 0.3332, 0.0547], ["Ga", 0.666, 0.6667, 0.0544], ["Ga", 0.8331, 0.0003, 0.0534], ["Ga", 0.6667, 0.1665, 0.0544], ["Ga", 0.8337, 0.4997, 0.0542], ["Ga", 0.0002, 0.8341, 0.054], ["Ga", 0.0005, 0.3333, 0.0535], ["N", 0.0, 0.5, 0.0677], ["N", 0.1667, 0.8333, 0.0677], ["N", 0.0, 0.0, 0.0677], ["N", 0.1667, 0.3333, 0.0677], ["N", 0.3333, 0.6667, 0.0677], ["N", 0.3333, 0.1667, 0.0677], ["N", 0.5, 0.5, 0.0677], ["N", 0.6667, 0.8333, 0.0677], ["N", 0.5, 0.0, 0.0677], ["N", 0.6667, 0.3333, 0.0677], ["N", 0.8333, 0.6667, 0.0677], ["N", 0.8333, 0.1667, 0.0677], ["Ga", 0.0, 0.5, 0.1086], ["Ga", 0.1667, 0.8333, 0.1086], ["Ga", 0.0, 0.0, 0.1086], ["Ga", 0.1667, 0.3333, 0.1086], ["Ga", 0.3333, 0.6667, 0.1086], ["Ga", 0.3333, 0.1667, 0.1086], ["Ga", 0.5, 0.5, 0.1086], ["Ga", 0.6667, 0.8333, 0.1086], ["Ga", 0.5, 0.0, 0.1086], ["Ga", 0.6667, 0.3333, 0.1086], ["Ga", 0.8333, 0.6667, 0.1086], ["Ga", 0.8333, 0.1667, 0.1086], ["N", 0.1667, 0.6667, 0.122], ["N", 0.3333, 1.0, 0.122], ["N", 0.1667, 0.1667, 0.122], ["N", 0.3333, 0.5, 0.122], ["N", 0.5, 0.8333, 0.122], ["N", 0.5, 0.3333, 0.122], ["N", 0.6667, 0.6667, 0.122], ["N", 0.8333, 1.0, 0.122], ["N", 0.6667, 0.1667, 0.122], ["N", 0.8333, 0.5, 0.122], ["N", 0.0, 0.8333, 0.122], ["N", 1.0, 0.3333, 0.122], ["Ga", 0.1667, 0.6667, 0.1629], ["Ga", 0.3333, 1.0, 0.1629], ["Ga", 0.1667, 0.1667, 0.1629], ["Ga", 0.3333, 0.5, 0.1629], ["Ga", 0.5, 0.8333, 0.1629], ["Ga", 0.5, 0.3333, 0.1629], ["Ga", 0.6667, 0.6667, 0.1629], ["Ga", 0.8333, 1.0, 0.1629], ["Ga", 0.6667, 0.1667, 0.1629], ["Ga", 0.8333, 0.5, 0.1629], ["Ga", 0.0, 0.8333, 0.1629], ["Ga", 1.0, 0.3333, 0.1629], ["N", 0.0, 0.5, 0.1763], ["N", 0.1667, 0.8333, 0.1763], ["N", 0.0, 0.0, 0.1763], ["N", 0.1667, 0.3333, 0.1763], ["N", 0.3333, 0.6667, 0.1763], ["N", 0.3333, 0.1667, 0.1763], ["N", 0.5, 0.5, 0.1763], ["N", 0.6667, 0.8333, 0.1763], ["N", 0.5, 0.0, 0.1763], ["N", 0.6667, 0.3333, 0.1763], ["N", 0.8333, 0.6667, 0.1763], ["N", 0.8333, 0.1667, 0.1763], ["Ga", 0.0, 0.5, 0.2172], ["Ga", 0.1667, 0.8333, 0.2172], ["Ga", 0.0, 0.0, 0.2172], ["Ga", 0.1667, 0.3333, 0.2172], ["Ga", 0.3333, 0.6667, 0.2172], ["Ga", 0.3333, 0.1667, 0.2172], ["Ga", 0.5, 0.5, 0.2172], ["Ga", 0.6667, 0.8333, 0.2172], ["Ga", 0.5, 0.0, 0.2172], ["Ga", 0.6667, 0.3333, 0.2172], ["Ga", 0.8333, 0.6667, 0.2172], ["Ga", 0.8333, 0.1667, 0.2172], ["N", 0.1667, 0.6667, 0.2306], ["N", 0.3333, 1.0, 0.2306], ["N", 0.1667, 0.1667, 0.2306], ["N", 0.3333, 0.5, 0.2306], ["N", 0.5, 0.8333, 0.2306], ["N", 0.5, 0.3333, 0.2306], ["N", 0.6667, 0.6667, 0.2306], ["N", 0.8333, 1.0, 0.2306], ["N", 0.6667, 0.1667, 0.2306], ["N", 0.8333, 0.5, 0.2306], ["N", 0.0, 0.8333, 0.2306], ["N", 1.0, 0.3333, 0.2306], ["H", 0.3333, 1.0, 0.2519], ["H", 0.1667, 0.1667, 0.2519], ["H", 0.3333, 0.5, 0.2519], ["H", 0.5, 0.8333, 0.2519], ["H", 0.6667, 0.6667, 0.2519], ["H", 0.6667, 0.1667, 0.2519], ["H", 0.8333, 0.5, 0.2519], ["H", 0.0, 0.8333, 0.2519], ["H", 1.0, 0.3333, 0.2519], ["O", 0.1105, 0.5888, 0.6714], ["O", 0.1404, 0.3389, 0.8459], ["Nb", 0.7823, 0.4493, 0.8784], ["O", 0.4267, 0.4745, 0.8249], ["Ta", 0.1699, 0.1529, 0.9372], ["O", 0.2332, 0.157, 0.6791], ["O", 0.2516, 0.0551, 0.7954], ["Nb", 0.5474, 0.2942, 0.7085], ["O", 0.6808, 0.7174, 0.6724], ["O", 0.1215, 0.991, 0.749], ["O", 0.651, 0.5213, 0.9171], ["O", 0.9062, 0.0894, 0.8434], ["O", 0.192, 0.0103, 0.917], ["O", 0.1077, 0.3155, 0.6251], ["Ta", 0.5493, 0.4077, 0.8222], ["O", 0.9053, 0.6552, 0.8722], ["O", 0.6235, 0.9175, 0.8105], ["O", 0.6515, 0.2887, 0.626], ["O", 0.5003, 0.651, 0.9199], ["Nb", 0.0335, 0.8244, 0.8867], ["Nb", 0.1496, 0.6542, 0.8062], ["O", 0.6291, 0.4497, 0.8582], ["O", 0.0645, 0.6115, 0.8372], ["O", 0.6305, 0.3173, 0.9631], ["Nb", 0.4576, 0.8459, 0.8311], ["O", 0.1999, 0.4683, 0.7013], ["Nb", 0.3437, 0.502, 0.9387], ["O", 0.4008, 0.8453, 0.9198], ["O", 0.3099, 0.639, 0.6255], ["Nb", 0.2517, 0.3177, 0.6987], ["O", 0.8032, 0.6504, 0.9639], ["O", 0.3069, 0.8584, 0.8108], ["O", 0.733, 0.8501, 0.9051], ["O", 0.209, 0.5062, 0.9143], ["Nb", 0.6534, 0.5392, 0.7618], ["O", 0.0269, 0.533, 0.9618], ["Nb", 0.5636, 0.8366, 0.9031], ["O", 0.6584, 0.0407, 0.9107], ["O", 0.0587, 0.7301, 0.7828], ["Ta", 0.2917, 0.1898, 0.764], ["O", 0.6465, 0.8082, 0.6215], ["O", 0.9741, 0.0289, 0.6274], ["O", 0.8317, 0.7111, 0.7512], ["Nb", 0.3107, 0.032, 0.8318], ["O", 0.1503, 0.765, 0.9117], ["Nb", 0.6611, 0.1648, 0.9365], ["O", 0.113, 0.8514, 0.6728], ["Ta", 0.2371, 0.4259, 0.8138], ["O", 0.7057, 0.5343, 0.8003], ["O", 0.4921, 0.4759, 0.9619], ["O", 0.5498, 0.9959, 0.6268], ["Nb", 0.6249, 0.8408, 0.6575], ["O", 0.4633, 0.143, 0.9216], ["O", 0.2048, 0.2484, 0.7362], ["O", 0.8591, 0.6839, 0.6262], ["O", 0.9906, 0.9556, 0.8727], ["O", 0.9172, 0.7935, 0.9199], ["O", 0.1656, 0.8453, 0.6246], ["Nb", 0.7371, 0.7123, 0.9347], ["O", 0.4736, 0.2147, 0.8274], ["O", 0.4458, 0.7579, 0.6751], ["Nb", 0.2908, 0.5879, 0.6627], ["O", 0.3271, 0.619, 0.9641], ["O", 0.2829, 0.1313, 0.6228], ["O", 0.0278, 0.0381, 0.9612], ["O", 0.4596, 0.9985, 0.8482], ["O", 0.5773, 0.5166, 0.6228], ["Nb", 0.3215, 0.9497, 0.9338], ["Nb", 0.9949, 0.3975, 0.6917], ["O", 0.6731, 0.4219, 0.7331], ["O", 0.1922, 0.3259, 0.9602], ["O", 0.8596, 0.5838, 0.6719], ["O", 0.6848, 0.8133, 0.9604], ["O", 0.4745, 0.3406, 0.7787], ["O", 0.5899, 0.4028, 0.673], ["O", 0.5049, 0.795, 0.8662], ["Nb", 0.9935, 0.8442, 0.769], ["O", 0.4264, 0.0633, 0.6616], ["Nb", 0.0778, 0.1532, 0.8648], ["O", 0.8148, 0.353, 0.8552], ["Nb", 0.692, 0.5677, 0.6542], ["O", 0.3383, 0.4532, 0.6624], ["O", 0.6276, 0.2002, 0.6909], ["Nb", 0.9604, 0.1747, 0.6445], ["O", 0.9165, 0.3873, 0.7229], ["O", 0.5053, 0.0252, 0.961], ["O", 0.3294, 0.6486, 0.8207], ["O", 0.2191, 0.2845, 0.7907], ["Nb", 0.797, 0.9258, 0.8224], ["Nb", 0.5283, 0.3454, 0.9336], ["O", 0.8586, 0.2957, 0.6635], ["O", 0.7395, 0.7804, 0.8425], ["Nb", 0.2502, 0.0246, 0.6549], ["O", 0.1832, 0.8983, 0.8582], ["O", 0.0087, 0.5516, 0.6222], ["O", 0.1246, 0.4796, 0.7924], ["O", 0.5431, 0.6052, 0.7587], ["O", 0.4338, 0.3931, 0.709], ["O", 0.6879, 0.3175, 0.9111], ["O", 0.7405, 0.0241, 0.6668], ["O", 0.9206, 0.9172, 0.7956], ["O", 0.217, 0.8535, 0.9643], ["O", 0.4085, 0.1725, 0.7354], ["Ta", 0.0212, 0.6837, 0.6487], ["Ta", 0.0973, 0.5833, 0.926], ["O", 0.3267, 0.1674, 0.9613], ["O", 0.3554, 0.3343, 0.9199], ["O", 0.8018, 0.1906, 0.9611], ["O", 0.0908, 0.1894, 0.9039], ["O", 0.0329, 0.2333, 0.6824], ["Nb", 0.6493, 0.16, 0.6504], ["O", 0.2254, 0.1439, 0.8495], ["O", 0.815, 0.1665, 0.6212], ["O", 0.9484, 0.4857, 0.905]]}, "definitions": "The barrier for holes is the channel's valence edge less the insulator's, and that for electrons is the insulator's conduction edge less the channel's. By our own rule, the glass's valence edge passes over one filled level for every 20 anions, which in oxides usually puts it 0.2 to 0.7 eV under the highest, and with nitrogen can put it further. Its conduction edge passes over up to as many empty levels that are spread over fewer than ten atoms.", "run_times": ["r²SCAN and HSE06 on the channel's crystal (4 atoms): 11 s on 16 vCPUs (Intel Xeon).", "melt, quench and vibrations of the glass with PET-MAD, 6 runs (105 atoms): 850 to 2,890 s each on 4 vCPUs (AMD EPYC, Intel Xeon).", "r²SCAN relaxation of the glass in the DFT code, 6 runs (105 atoms): 214 to 764 s each on 16 vCPUs (AMD EPYC, Intel Xeon).", "levels of the glass in the DFT code, once with HSE06 and twice with dielectric-dependent PBE0, 6 runs (105 atoms): 308 to 757 s each on 16 vCPUs (AMD EPYC, Intel Xeon).", "melt and quench of the insulator on the channel with PET-MAD, 10 runs (282 atoms): 651 to 2,253 s each on 16 vCPUs (AMD EPYC, Intel Xeon).", "r²SCAN relaxation of the stack in the DFT code, 10 runs (372 atoms): 413 to 1,036 s each on 16 vCPUs (AMD EPYC, Intel Xeon)."]}